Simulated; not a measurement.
{"formula": "Lu6Ge4O17", "space_group": "P2/c", "property": "effective masses", "method": {"name": "r²SCAN without spin–orbit coupling or phonons, as the bare bands' conductivity masses, averaged over each edge's carriers at 300 K", "program": "The DFT code and BoltzTraP2 26.3.1", "known_error": "We have no test on bands as narrow as its holes', whose masses depend strongly on the functional, and whose real carriers often hop as small polarons, while in our tests the electrons' masses of 12 semiconductors were 8% off HSE06's."}, "notes": ["A carrier's mass is the harmonic mean over directions.", "The distance to the next band is the least at one k-point, among the states within 0.1 eV of the edge.", "r²SCAN puts lutetium's filled 4f level too high, so it may form the valence top here or mix into it, where a real crystal's doesn't.", "Values are capped at 50 mₑ. A heavier mass is only rough, and the interpolation's noise can make it far too light.", "The remaining notes are on the crystal's structure and ground state.", "The gap in r²SCAN is typically 20 to 30% too narrow, by our tests."], "structure": {"cell": {"a": 10.89, "b": 6.868, "c": 10.528, "beta": 111.58}, "sites": [["Lu", "4g", 0.073, 0.1617, 0.4266], ["Lu", "4g", 0.3304, 0.4053, 0.6946], ["Lu", "4g", 0.4515, 0.2533, 0.0256], ["Ge", "4g", 0.117, 0.3613, 0.8967], ["Ge", "4g", 0.2764, 0.0761, 0.229], ["O", "2e", 0, 0.5296, 0.25], ["O", "4g", 0.0549, 0.1558, 0.9488], ["O", "4g", 0.1286, 0.1426, 0.2482], ["O", "4g", 0.1461, 0.4477, 0.5128], ["O", "4g", 0.2573, 0.1122, 0.6119], ["O", "4g", 0.2597, 0.3239, 0.8623], ["O", "4g", 0.344, 0.2764, 0.1722], ["O", "4g", 0.4005, 0.0222, 0.3872], ["O", "4g", 0.4855, 0.4229, 0.6126]], "relaxed_in": "r²SCAN", "starting_structure": "a measured one from the Crystallography Open Database"}, "values": {"electron_mass_mₑ": 0.43, "electron_masses_by_direction_mₑ": {"at 15° from the normal to the bc plane": 0.41, "along b": 0.42, "at 15° from c": 0.46}, "electron_density_of_states_mass_mₑ": 0.42, "effective_density_of_conduction_states_at_300_K_per_cm3": 6.9e+18, "conduction_bottom_at": "Γ", "distance_to_the_next_conduction_band_eV": 1.38, "hole_mass_mₑ": 3.2, "hole_masses_by_direction_mₑ": {"along c": 1.1, "normal to the bc plane": 23, "along b": "over 50"}, "hole_density_of_states_mass_mₑ": 6.2, "effective_density_of_valence_states_at_300_K_per_cm3": 3.9e+20, "valence_top_at": "Γ", "distance_to_the_next_valence_band_eV": 0.24}, "ground_state": {"method": "r²SCAN", "program": "dft", "energy_above_hull_meV_per_atom": 14, "magnetic_order": "none"}, "notes_on_the_results": {"notes": ["Holes, whose edge lies at Γ: 1.13 mₑ along c, 23.0 normal to the bc plane and 600 along b, with a harmonic mean of 3.24. Their density-of-states mass, with all bands and valleys, is 6.19 mₑ. At the edge's own wavevector, the next band lies 0.32 eV lower. Among the states within 0.1 eV of the edge, that vertical distance falls to about 0.24 eV."]}, "run_times": {"this_property": ["r²SCAN single point with band energies, 9 runs (54 atoms, 18 k-points): from 25 s (bands at 14 k-points) to 2.1 min (bands at 179 k-points) on 16 vCPUs (AMD EPYC), summing to 14 min.", "BoltzTraP2, band interpolation and Boltzmann transport (54 atoms, 7 bands, 444 irreducible k-points): 10 s on 4 vCPUs (AMD EPYC).", "Together these used 3.9 vCPU-hours."]}}